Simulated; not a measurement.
{"formula": "BeSe", "space_group": "P6_3mc", "property": "point defect", "of": {"defect": "Mg on Be's site"}, "method": {"name": "DD-RSH-CAM supercell at one k-point, with the atoms held where r²SCAN left them after a search in PBEsol, and corrected for its size", "program": "VASP 6.6.1, with our DFT code for the band gap and the permittivities, and pydefect 0.10.1 for the correction"}, "notes": ["Charges from +2 to −2 were calculated, in a supercell of 56 atoms whose images lie 9.6 Å apart. There, at one mean-value k-point, away from Γ, VASP relaxed 15 defect structures with PBEsol, and then, with r²SCAN, the best at each charge that the defect held. A relaxation stops, often at its first step in the second functional, once it is predicted to gain under 4 meV more in the first or 8 meV in the second, and that gain is counted. One that runs out of steps may have up to 50 meV left. The size correction (after Kumagai and Oba) uses a static permittivity of 7.3 to 7.7 by axis.", "An electron that might trap itself beside it wasn't sought. Only the nearest neighbours are listed, so longer bonds may be left out.", "The remaining notes are on the crystal's structure and ground state.", "The gap in r²SCAN is typically 20 to 30% too narrow, by our tests."], "values": {"host_band_gap_eV": 4.57, "stable_charges": [0], "transition_levels": []}, "structure": {"cell": {"a": 3.64, "c": 6.004}, "sites": [["Be", "2b", "1/3", "2/3", 0], ["Se", "2b", "1/3", "2/3", 0.3738]], "relaxed_in": "r²SCAN", "starting_structure": "a calculated one from the Alexandria database"}, "ground_state": {"method": "r²SCAN", "program": "our DFT code", "energy_above_hull_meV_per_atom": 7, "magnetic_order": "none"}, "notes_on_the_results": {"notes": ["VASP then ran DD-RSH-CAM on one of the defect's structures and on the perfect cell, with the atoms held. Those are the states that were stable in r²SCAN or might become so, and the hybrid hasn't tested any other charge. The valence-band top is the perfect cell's highest level, moved by r²SCAN's step from its k-point to the true top, and the gap of 4.6 eV is DD-RSH-CAM's by our DFT code. DD-RSH-CAM's share of exact exchange falls from 100% at short range to 18% at long range, which is the inverse of the crystal's electronic permittivity, and is half way between at 0.4 Å.", "The defect is neutral at every Fermi level, with no level found in the gap. No positive state was found to be stable in the gap. No negative state was found to be stable in the gap.", "Counting from the valence-band top, the study from r²SCAN's energies, in HSE06's gap of 4.1 eV, has no level in the gap.", "At a charge of 0, it has 4 Se at 2.45 Å, where Be had 4 Se at 2.24 Å.", "The remaining notes are on the crystal's structure and ground state.", "The crystal lies 7 meV per atom above another structure of this formula, one from the Materials Project in space group F-43m."], "on_the_method": {"known_error": "This sort of defect wasn't checked systematically, but donors' levels deeper than 0.1 eV were 0.4 eV from measured ones on average, and anion vacancies' 0.2 eV."}}, "run_times": {"this_property": ["Our DFT code, r²SCAN DFPT permittivity and Born charges with their ground state (4 atoms, 196 k-points, further k-points of its own for the field's response): 13 s on 4 vCPUs (AMD EPYC).", "Our DFT code, RPA@r²SCAN dielectric matrix at one q-point with its ground state (4 atoms, 18 k-points, 618 empty bands, 150 eV screening cutoff): 27 s on 4 vCPUs (Intel Xeon).", "Our DFT code, DD-RSH-CAM single point (4 atoms, 75 k-points): 11 s on 16 vCPUs (Intel Xeon).", "Our DFT code, DD-RSH-CAM's screened stand-in single point with band energies (4 atoms, 75 k-points, bands at 4 k-points): 17 s on 16 vCPUs (Intel Xeon).", "Our DFT code, r²SCAN single point (4 atoms, 196 k-points): 4 s on 4 vCPUs (Intel Xeon).", "Our DFT code, HSE06 single point with band energies (4 atoms, 75 k-points, bands at 4 k-points): 7 s on 16 vCPUs (AMD EPYC).", "Our DFT code, r²SCAN single point with band energies (4 atoms, 320 k-points, bands at 4 k-points): 4 s on 4 vCPUs (Intel Xeon).", "Our DFT code, r²SCAN DFPT Γ-point phonons, permittivity and Born charges with their ground state (4 atoms, 196 k-points, further k-points of its own for the field's response): 19 s on 4 vCPUs (AMD EPYC).", "pydefect, finite-size charge corrections, 12 runs: 2 to 3 s each on 4 vCPUs (Intel Xeon), summing to 26 s.", "Its runs, timed or not, include those on the perfect crystal, and the semilocal search for the defect's structures."]}}